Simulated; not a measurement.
{"formula": "Sr2TiO4", "space_group": "I4/mmm", "property": "point defect", "of": {"defect": "Li on Sr's site"}, "method": {"name": "HSE06 supercell at one k-point, with the atoms held where r²SCAN left them after a search in PBEsol, and corrected for its size", "program": "VASP 6.6.1, with our DFT code for the band gap and the permittivities, and pydefect 0.10.1 for the correction", "known_error": "Only two deep acceptors' levels were checked, which were 0.06 and 0.13 eV deeper than measured; it binds localised holes less deeply than our study in r²SCAN, by up to 2 eV in the widest gaps."}, "notes": ["Charges from +1 to −1 were calculated, in a supercell of 63 atoms whose images lie 10.4 Å apart. There, at one mean-value k-point, away from Γ, VASP relaxed eight defect structures with PBEsol, and then, with r²SCAN, the best at each charge that the defect held. A relaxation stops, often at its first step in the second functional, once it is predicted to gain under 4 meV more in the first or 8 meV in the second, and that gain is counted. One that runs out of steps may have up to 50 meV left. The size correction (after Kumagai and Oba) uses a static permittivity of 19 to 80 by axis.", "In such a compound of Ti, HSE06's gap may be too wide as well as too narrow, and the levels' depths err with it.", "The remaining notes are on the crystal's structure and ground state.", "The gap in r²SCAN is typically 20 to 30% too narrow, by our tests."], "caution": "Some of these results are doubtful; see the notes after them.", "structure": {"cell": {"a": 3.889, "c": 12.584}, "sites": [["Sr", "4e", 0, 0, 0.3547], ["Ti", "2a", 0, 0, 0], ["O", "4c", 0, 0.5, 0], ["O", "4e", 0, 0, 0.1579]], "relaxed_in": "r²SCAN", "starting_structure": "a measured one from the Crystallography Open Database"}, "values": {"host_band_gap_eV": 3.52, "stable_charges": [1, -1], "transition_levels": [{"charges": "+1/-1", "above_valence_band_eV": 0.85, "below_conduction_band_eV": 2.67}]}, "ground_state": {"method": "r²SCAN", "program": "our DFT code", "energy_above_hull_meV_per_atom": 0, "magnetic_order": "none"}, "notes_on_the_results": {"notes": ["VASP then ran HSE06 on three of the defect's structures and on the perfect cell, with the atoms held. Those are the states that were stable in r²SCAN or might become so, and the hybrid hasn't tested any other charge. The valence-band top is the perfect cell's highest level, moved by r²SCAN's step from its k-point to the true top, and the gap of 3.5 eV is HSE06's by our DFT code.", "As the Fermi level rises through the gap, the defect's charge goes from +1 to −1. (+1/−1) lies 0.85 eV above the valence-band top and 2.67 eV below the conduction-band bottom. It takes more than one electron at once (negative U), and there the charge 0 lies 0.25 eV higher.", "Counting from the valence-band top, the study from r²SCAN's energies, in the same gap, has (+1/0) unsettled at 0.64 eV; (0/−1) at 0.76 eV. That study's energy at a charge of 0 isn't plain r²SCAN's, whose self-interaction tends to spread a carrier. The trapped hole's energy is taken from its orbital, as calculated in the same structure without that carrier.", "At a charge of −1, it has 4 O at 2.10 to 2.26 Å, where Sr had 9 O at 2.48 to 2.75 Å (of which 5 O are now 3.05 to 3.19 Å away), and lies 0.7 Å off the site. At a charge of +1, it has 4 O at 2.10 to 2.13 Å, where Sr had 9 O at 2.48 to 2.75 Å (of which 5 O are now 3.08 to 3.79 Å away), and lies 0.8 Å off the site, and one O atom has moved 1.1 Å off its site.", "At a charge of +1, HSE06 leaves a force of 0.9 eV/Å, net of any in the perfect cell, on an atom, so that state might gain up to some tenths of an eV by relaxing. With self-interaction taken out, the study in r²SCAN traps a hole 0.76 eV from the valence-band top, at a charge of 0. Methods can differ by half an eV or more on such a carrier, even on one structure.", "Places off the site weren't searched at a charge of −1, and so small an ion may lie lower at one. This Li has no valence electron left to give once the defect's charge is −1, so at +1 the further holes are on the host's atoms, some of which may have formed a new bond. Only the nearest neighbours are listed, so longer bonds may be left out.", "The remaining notes are on the crystal's structure and ground state.", "Learned potentials relaxed some other structures of this formula and put them higher, and DFT didn't calculate them, so one may still be lower."]}, "run_times": {"this_property": ["Our DFT code, r²SCAN single point (7 atoms, 100 k-points): 4 s on 4 vCPUs (Intel Xeon 6975P-C).", "Our DFT code, HSE06 single point with band energies (7 atoms, 147 k-points, bands at 4 k-points): 29 s on 16 vCPUs (AMD EPYC).", "Our DFT code, r²SCAN single point with band energies (7 atoms, 243 k-points, bands at 4 k-points): 5 s on 4 vCPUs (AMD EPYC).", "Our DFT code, r²SCAN DFPT Γ-point phonons, permittivity and Born charges with their ground state (7 atoms, 147 k-points, further k-points of its own for the field's response): 22 s on 4 vCPUs (Intel Xeon 6975P-C).", "pydefect, finite-size charge corrections, 17 runs: 2 to 4 s each on 4 vCPUs (AMD EPYC), summing to 43 s.", "Its runs, timed or not, include those on the perfect crystal, and the semilocal search for the defect's structures."]}}